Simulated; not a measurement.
{"formula": "SiSe2", "space_group": "I4/mcm", "property": "Seebeck coefficient against doping and temperature", "of": {"carriers": "electrons"}, "method": {"name": "Boltzmann equation at a constant relaxation time, on r²SCAN's bands with spin–orbit coupling and without rVV10", "program": "The DFT code and BoltzTraP2 26.3.1", "known_error": "In our only tests with gaps over 1 eV in r²SCAN, on three oxides and TiCoSb, whose gaps reach 2.2 eV, it fell short of all 14 measured coefficients, typically by a third."}, "notes": ["BoltzTraP2 interpolated the bands from 105 k-points that symmetry leaves distinct, and misses further points near the edges by about 1 meV.", "Each mass is that of one parabolic band with as many electrons and the same conductivity or Seebeck coefficient.", "The values without an axis are for grains of all orientations side by side.", "While one sign of carrier conducts, the coefficient depends on how the relaxation time changes with energy, and not on its length. The second set of values has scattering in proportion to the density of states, which in doped crystals missed measurements by more, nearly always falling short, and sometimes had the wrong sign.", "Doping only moves the Fermi level in the static crystal's bands, which is crude at 10²¹ per cm³. Phonon drag and polarons are left out, and whether the crystal can be so doped or so heated isn't calculated.", "The remaining notes are on the crystal's structure and ground state.", "The gap in r²SCAN+rVV10 is typically 20 to 30% too narrow, by our tests."], "caution": "The crystal's structure or ground state is in some doubt; see the notes after the results.", "values": {"net_doping_per_cm3": [1e+18, 1e+19, 1e+20, 1e+21], "seebeck_coefficient_microvolt_per_K": {"300 K": [-424, -231, -79, -60], "600 K": [-523, -328, -158, -98], "900 K": [-609, -413, -236, -128]}, "seebeck_coefficient_with_scattering_by_density_of_states_microvolt_per_K": {"300 K": [-374, -187, -50, 6], "600 K": [-462, -267, -92, 3], "900 K": [-516, -319, -133, -16]}, "seebeck_coefficient_by_axis_microvolt_per_K": {"a": {"300 K": [-424, -231, -79, -57], "600 K": [-520, -325, -153, -93], "900 K": [-600, -404, -226, -120]}, "c": {"300 K": [-424, -232, -80, -64], "600 K": [-531, -336, -173, -107], "900 K": [-630, -435, -261, -141]}}, "conductivity_over_relaxation_time_1e18_per_ohm_m_s": {"300 K": [0.048, 0.48, 4.6, 41], "600 K": [0.046, 0.46, 4.5, 38], "900 K": [0.044, 0.43, 4.2, 36]}, "conductivity_over_relaxation_time_by_axis_1e18_per_ohm_m_s": {"a": {"300 K": [0.052, 0.52, 5.0, 38], "600 K": [0.05, 0.5, 4.8, 36], "900 K": [0.046, 0.46, 4.4, 34]}, "c": {"300 K": [0.039, 0.39, 3.7, 48], "600 K": [0.038, 0.38, 3.8, 43], "900 K": [0.039, 0.39, 3.9, 40]}}, "fermi_level_above_the_conduction_band_bottom_eV": {"300 K": [-0.06, 0.0, 0.13, 0.4], "600 K": [-0.18, -0.06, 0.1, 0.37], "900 K": [-0.33, -0.15, 0.06, 0.34]}, "conductivity_mass_in_electron_masses": {"300 K": [0.59, 0.59, 0.62, 0.68], "600 K": [0.61, 0.61, 0.63, 0.74], "900 K": [0.65, 0.65, 0.67, 0.79]}, "seebeck_mass_in_electron_masses": {"300 K": [0.58, 0.58, 0.59, 2.0], "600 K": [0.63, 0.64, 0.71, 1.8], "900 K": [0.82, 0.83, 0.94, 1.6]}, "highest_power_factor_over_relaxation_time_1e10_W_per_m_K2_s": {"300 K": 15, "600 K": 37, "900 K": 58}, "doping_at_that_power_factor_per_cm3": {"300 K": 1e+21, "600 K": 1e+21, "900 K": 1e+21}, "seebeck_coefficient_at_that_power_factor_microvolt_per_K": {"300 K": -60, "600 K": -98, "900 K": -128}, "with_a_coefficient_of_at_least_100_microvolt_per_K": {"highest_power_factor_over_relaxation_time_1e10_W_per_m_K2_s": {"300 K": 3.2, "600 K": 37}, "doping_at_that_power_factor_per_cm3": {"300 K": 4e+19, "600 K": 9e+20}, "seebeck_coefficient_at_that_power_factor_microvolt_per_K": {"300 K": -130, "600 K": -101}}, "gap_of_these_bands_eV": 1.94}, "structure": {"cell": {"a": 7.822, "c": 5.91}, "sites": [["Si", "4b", 0, 0.5, 0.25], ["Se", "8h", 0.1573, 0.6573, 0]], "relaxed_in": "r²SCAN+rVV10", "starting_structure": "a calculated one from the Materials Project"}, "ground_state": {"method": "r²SCAN+rVV10", "program": "dft", "energy_above_hull_meV_per_atom": 30, "magnetic_order": "none"}, "notes_on_the_results": {"notes": ["The bands have a gap of 1.94 eV, against a gap of 1.94 eV without spin–orbit coupling.", "Within 0.3 eV of their bottom, the conduction bands have minima at the zone-boundary point k = (1, 0, 0) (one valley) and at a point near k = (0, 0, 0.6) (2 valleys, 0.28 eV higher). Here k is in the reciprocal axes of the conventional cell. Valleys with a barrier of under 15 meV between them count as one.", "The highest power factor is sought among the dopings of 10¹⁷ to 10²¹ per cm³ that give the coefficient the carriers' own sign, and leave the Fermi level within 0.5 eV of the gap. At 300, 600 and 900 K it is still rising at one of those limits. At 300 and 600 K its coefficient is under 100 μV/K in size, so the carriers' own conduction of heat would leave a poor thermoelectric.", "The remaining notes are on the crystal's structure and ground state.", "The crystal lies 30 meV per atom above another structure of this formula, one built by analogy with a form of SiS₂, in space group P2_1/c, whose strongest bonds, judged by their lengths, form layers."]}, "run_times": {"this_property": ["r²SCAN single point, 2 runs (6 atoms): 5 s (45 k-points) and 7 s (256 k-points) on 4 vCPUs (AMD EPYC).", "r²SCAN single point with band energies, 3 runs (6 atoms, 45 k-points): from 5 s (bands at 25 k-points) to 10 s (bands at 60 k-points) on 4 vCPUs (AMD EPYC), summing to 22 s.", "r²SCAN+SOC single point with band energies, 2 runs (6 atoms, 45 k-points): 7 s (bands at 36 k-points) and 16 s (bands at 77 k-points) on 16 vCPUs (AMD EPYC).", "r²SCAN+SOC single point with band energies (6 atoms, 45 k-points, bands at 16 k-points): 12 s on 4 vCPUs (Intel Xeon).", "BoltzTraP2, band interpolation and Boltzmann transport (6 atoms, 6 bands, 105 irreducible k-points): 3 s on 4 vCPUs (AMD EPYC).", "BoltzTraP2, band interpolation and search for valleys (6 atoms, 6 bands, 105 irreducible k-points): 2 s on 4 vCPUs (AMD EPYC).", "Together these used 9.5 vCPU-minutes."]}}